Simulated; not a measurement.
{"formula": "ErCu4Al8", "space_group": "I4/mmm", "property": "dilute substitutional solute", "of": {"solute": "Pd"}, "method": {"name": "r²SCAN supercell, relaxed in a fixed cell and corrected for its strain", "program": "our DFT code", "known_error": "In pure non-magnetic metals, plain r²SCAN missed 22 measured heats of solution by 0.13 eV on average and up to 0.5, 32 changes of volume by 0.6 Å³ and up to 3.8, with transition metals' the worst, and 18 bindings with a vacancy by 0.07 eV and up to 0.2, and all three heats at saturation were 0.3 to 0.7 eV too high; no compound was checked."}, "notes": ["One atom of Pd took the place of one of Cu or Al or Er in a supercell of 52 atoms that repeats every 10.1 Å, and the atoms were relaxed in the fixed cell. Each of four unlike sites was calculated.", "An element's sites are numbered in the order in which the structure lists them.", "The remaining notes are on the crystal's structure and ground state.", "Er is calculated as trivalent, with its 4f electrons held in the core, so their moment and levels are left out. Its PAW file is pslibrary's, regenerated with an added f projector that was set by agreement with VASP."], "values": {"replaces": "Cu", "heat_of_solution_from_its_element_eV": -2.21, "chemical_potential_of_the_replaced_atom_for_that_heat_from_its_element_eV": -0.63, "heat_of_solution_at_saturation_eV": 0.01, "change_of_volume_Å3_per_solute_atom": 3.6}, "structure": {"cell": {"a": 8.725, "c": 5.078}, "sites": [["Er", "2a", 0, 0, 0], ["Cu", "8f", 0.25, 0.25, 0.25], ["Al", "8i", 0.348, 0, 0], ["Al", "8j", 0.2815, 0.5, 0]], "relaxed_in": "r²SCAN", "starting_structure": "a calculated one from the Materials Project"}, "ground_state": {"method": "r²SCAN", "program": "our DFT code", "energy_above_hull_meV_per_atom": 0, "magnetic_order_without_4f_moments": "none"}, "notes_on_the_results": {"notes": ["Its heat of solution on Cu is −2.21 eV, counted from fcc Pd (space group Fm-3m, ferromagnetic in r²SCAN, unlike the real metal; the moments lower that metal by about 10 meV per Pd atom), so dissolving it gives off heat. That is for the growth of the host that favours the solute most, with a chemical potential, counted from the element at 0 K, of −0.63 eV for Cu, in equilibrium with elemental Al and solid ErAl₃ from the Materials Project. The heat would be −2.02 eV on Al2, −1.84 eV on Al1 and −0.28 eV on Er, in the growth that favours each. So those differences needn't be site preferences. The Pd prefers the site of Cu to that of Al2 by 0.25 eV where the host is grown poorest in Cu or Er, and the site of Cu to that of Al2 by 0.12 eV where it is poorest in Al. At saturation the heat on Cu is 0.01 eV, with chemical potentials, counted from the elements at 0 K, of −2.13 eV for Pd and −0.54 eV for Cu, in equilibrium with solid CuAl₂ from the Materials Project, solid ErCu₅Al₇ (structure by analogy) and solid Er₄Pd₉Al₂₄ from the Materials Project. That heat depends on how stable solid ErCu₅Al₇ really is, for which only a predicted structure was used. With little or no cost even then, it may dissolve far beyond the dilute limit, or form a compound that isn't listed.", "With the Pd on Cu, relaxing moves the nearest atoms: 2 Cu by 0.07 Å outwards; 8 Al by 0.01 Å outwards. The Pd stays on the site, and as nearest neighbours has 8 Al at 2.56 to 2.67 Å and 2 Cu at 2.61 Å. By the cell's stress and the host's bulk modulus, each atom of Pd would swell the crystal by 3.6 Å³, or 24% of a mean atom's volume. The Pd has next to no moment.", "On Al2 the Pd would change the volume by −1.6 Å³, and has 6 Al at 2.60 to 2.68 Å and 4 Cu at 2.63 Å. On Al1 it would change the volume by −2.7 Å³, and has 9 Al at 2.53 to 3.07 Å, 4 Cu at 2.78 Å and 1 Er at 3.15 Å. On Er it would change the volume by −1.0 Å³, ends 1.03 Å off the site, and has 5 Al at 2.49 to 2.99 Å.", "No site between the atoms was calculated. Each cell was relaxed again after the Pd had been pushed 0.3 Å off its place, so that no symmetry could hold it. That lowered the cell's energy by 0.66 eV for the lone Pd on Er, and the results above are for that form. A lower form may still have been missed. Zero-point motion and the entropy of vibrations are left out. The 4f electrons of Er are held in the core, so their moments are left out, and their number can't change."]}, "run_times": {"this_property": ["Choice of a supercell: 2 s on 16 vCPUs (AMD EPYC).", "Our DFT code, r²SCAN single point, 13 runs: from 9 s (13 atoms, 768 k-points) to 4.8 min (52 atoms, 192 k-points) on 16 vCPUs, summing to 16 min.", "Our DFT code, r²SCAN relaxation in a fixed cell, 13 runs (52 atoms, 3×3×3 k-mesh): from 15 s (4 steps) to 2.1 min (11 steps) on 16 vCPUs, summing to 11 min.", "Together these used 7.2 vCPU-hours.", "Its runs, timed or not, include those on the perfect crystal, but not any shared ones behind its elements' energies and its competing phases."]}}